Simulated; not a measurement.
{"formula": "Cs2SbHCl6", "space_group": "Cm", "property": "effective masses", "method": {"name": "r²SCAN+rVV10 without spin–orbit coupling or phonons, as the bare bands' conductivity masses, averaged over each edge's carriers at 300 K", "program": "The DFT code and BoltzTraP2 26.3.1", "known_error": "In our tests against HSE06 with spin–orbit coupling, r²SCAN's mean masses were 8% off for the electrons of 12 semiconductors and 13% off for the holes of nine, which were mostly too light."}, "notes": ["A carrier's mass is the harmonic mean over directions.", "The distance to the next band is the least at one k-point, among the states within 0.1 eV of the edge.", "Spin–orbit coupling on its heavy atoms can change the masses markedly.", "Coordinates of k are in the reciprocal axes of the conventional cell.", "The remaining notes are on the crystal's structure and ground state.", "The gap of a halide in r²SCAN+rVV10 is typically 25 to 35% too narrow, by our tests."], "caution": "The crystal's structure or ground state is in some doubt; see the notes after the results.", "values": {"electron_mass_mₑ": 0.87, "electron_masses_by_direction_mₑ": {"along c": 0.35, "along b": 3.4, "normal to the bc plane": 3.5}, "electron_density_of_states_mass_mₑ": 2.7, "effective_density_of_conduction_states_at_300_K_per_cm3": 1.1e+20, "conduction_bottom_at": "zone-boundary point k = (0.5, 0.5, 0)", "distance_to_the_next_conduction_band_eV": 0.36, "hole_mass_mₑ": 1.6, "hole_masses_by_direction_mₑ": {"at 2° from c": 0.82, "at 2° from the normal to the bc plane": 2.0, "along b": 9.4}, "hole_density_of_states_mass_mₑ": 3.1, "effective_density_of_valence_states_at_300_K_per_cm3": 1.3e+20, "valence_top_at": "near k = (0, 0.5, 0.5)", "distance_to_the_next_valence_band_eV": 1.26}, "structure": {"cell": {"a": 10.268, "b": 11.008, "c": 7.199, "beta": 133.99}, "sites": [["Cs", "4b", 0, 0.2443, 0], ["Sb", "2a", 0.4958, 0, 0.4963], ["H", "2a", 0.7966, 0, 0.2969], ["Cl", "2a", 0.266, 0, 0.0222], ["Cl", "2a", 0.2683, 0, 0.5165], ["Cl", "2a", 0.7891, 0, 0.4982], ["Cl", "2a", 0.7857, 0, 0.0647], ["Cl", "4b", 0.497, 0.238, 0.497]], "relaxed_in": "r²SCAN+rVV10", "starting_structure": "a calculated one from the Alexandria database"}, "ground_state": {"method": "r²SCAN+rVV10", "program": "dft", "energy_above_hull_meV_per_atom": 12, "magnetic_order": "none"}, "notes_on_the_results": {"notes": ["The remaining notes are on the crystal's structure and ground state.", "The crystal's relaxation moved far from the starting structure."]}, "run_times": {"this_property": ["r²SCAN+rVV10 single point with band energies, 5 runs (10 atoms, 36 k-points): from 9 s (bands at 63 k-points) to 35 s (bands at 264 k-points) on 16 vCPUs (Intel Xeon), summing to 2.0 min.", "r²SCAN+rVV10 single point with band energies (10 atoms, 36 k-points, bands at 1 k-point): 15 s on 4 vCPUs (Intel Xeon).", "BoltzTraP2, band interpolation and Boltzmann transport (10 atoms, 3 bands, 584 irreducible k-points): 5 s on 4 vCPUs (Intel Xeon).", "Together these used 34 vCPU-minutes."]}}